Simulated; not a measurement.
{"formula": "Ba2SrSnN", "space_group": "P4/mmm", "property": "Mössbauer parameters", "of": {"nucleus": "119Sn"}, "method": {"name": "r²SCAN+rVV10", "program": "dft", "known_error": "In our tests its isomer shifts missed 27 measured ones by 0.12 mm/s on average, and its splittings were typically a quarter off, and too large for tin(II)."}, "notes": ["The parameters are for atoms at rest. Velocities are for the γ ray of 23.87 keV. The splitting has the sign of eQVzz, for the excited level's tabulated quadrupole moment Q of −132 mb (Stone, IAEA, INDC(NDS)-0833, 2021).", "The hyperfine field rests on the calculated magnetic order, leaves out its orbital and dipolar parts, and isn't given as a value. At Sb in Pd₂MnSb it was 15% too large (Phys. Rev. C 13, OSTI 7362589).", "The isomer shift is against CaSnO₃ or SnO₂, from the density at the nucleus by a straight line that is fitted to the measured shifts of 27 sites. How well it ranks similar crystals hasn't been tested.", "Spin–orbit coupling is left out, which can move the gradients at and beside Sn. In our tests it moved some heavy elements' by next to nothing, and Bi's in Bi₂Se₃ by over half.", "The gradients are those of the magnetic state, whose order, uneven filling of the orbitals or slight distortion can give a site a gradient or an asymmetry that the structure's symmetry forbids."], "caution": "The crystal's structure or ground state is in some doubt; see the notes after the results.", "values": {"sites": {"Sn": {"isomer_shift_mm_per_s": 1.97, "quadrupole_splitting_mm_per_s": -0.59, "Vzz_1e21_V_per_m2": 6.97, "asymmetry": 0.33, "Vzz_axis": "along c", "contact_hyperfine_field_T": null}}}, "structure": {"cell": {"a": 5.472, "c": 5.283}, "sites": [["Ba", "2e", 0, 0.5, 0.5], ["Sr", "1a", 0, 0, 0], ["Sn", "1c", 0.5, 0.5, 0], ["N", "1b", 0, 0, 0.5]], "relaxed_in": "r²SCAN+rVV10", "starting_structure": "a calculated one from the Alexandria database"}, "ground_state": {"method": "r²SCAN+rVV10", "program": "dft", "energy_above_hull_meV_per_atom": 60, "magnetic_order": "ferromagnetic", "kind_of_order_is_decided_in_this_method": false}, "notes_on_the_results": {"notes": ["At Sn, a coarser mesh of k-points changes the quadrupole splitting by 0.03 mm/s.", "At Sn the calculation gives a contact hyperfine field of −5.6 T, counted as positive along the crystal's net spin moment.", "By Löwdin's projections, Sn's valence shell holds 1.40 s and 3.07 p electrons, of which the p orbital along the axis of Vzz holds 0.92 electrons, and the two across it 1.07 each on average. These counts move charge from anions to cations, so they compare only between sites with like neighbours, and to about 0.03 electron. In our tests an imbalance of under 0.2 electron followed the gradient poorly. In a few test crystals an s electron was worth about +3.6 mm/s of shift, and a p electron −0.4.", "The remaining notes are on the crystal's structure and ground state.", "The magnetic order is undecided, since the lowest states are too close to rank with confidence. DFT often gives a metal weak moments that the real one lacks, so this one's may not be real.", "A distortion to a lower symmetry strains the crystal by up to 2.4%, which is averaged out in the structure that is given."]}, "run_times": {"this_property": ["r²SCAN+rVV10 single point with electric field gradients, 2 runs (10 atoms, spin-polarised): 36 s (588 k-points) and 62 s (1,296 k-points) on 16 vCPUs (AMD EPYC).", "r²SCAN+rVV10 single point (10 atoms, 384 k-points, spin-polarised): 28 s on 16 vCPUs (AMD EPYC).", "Together these used 34 vCPU-minutes."]}}